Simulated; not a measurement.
{"material": "amorphous SiO₂/largely crystalline HfO₂ with an oxide layer of Ge, at 10.9×10¹⁴ cations/cm²", "family": "thinner and thicker dipole layers between amorphous silica and largely crystalline hafnia", "design": {"dopant": "Ge", "codopant": null, "share": 50, "cations": 12}, "added_cations_1e14_per_cm2": {"Ge": 10.88}, "method": "Learned potentials made this structure. NEP89 quenched the two films, and PET-MAD relaxed them, and then, with every mass set to 25 u, melted the middle of the stack at 5000 K, held it at 3200 K for 4.5 ps, cooled it to 1400 K in 9 ps and then to 100 K, and relaxed it. r²SCAN at 500 eV (PAW, Γ point, dipole correction) then relaxed it for up to 12 steps, towards 0.12 eV/Å. Atoms tagged 0 stayed where the potentials put them, and those tagged 2 moved as one body. The undoped stacks' and crystalline oxides' values were calculated beforehand in the DFT code, with the same PAW files. A threshold shift is the vacuum step of a blank, which is the same stack with a layer of HfO₂, less this stack's. The blank's layer has as many cations as this one. What HSE06 adds to the blank is taken from a blank with eight. No cell was tested for whether bonds still join the silica to the hafnia.", "check_against_measurements": "At this dose the method failed its check. With La, Al and Y, mean shifts from the blank were 0.37 V off, where predicting no shift gives 0.29, though the three came out in the measured order. From the stack with no layer, which wasn't the check's zero, they were 0.20 V off. The measured values were interpolated or scaled from other doses, and the other elements and quantities are unchecked at this one. No measured shift was compared for Ge.", "limits": "There is no silicon channel, gate metal or fixed charge, and the layer was put at the interface by hand. The potentials have no explicit long-range electrostatics. PET-MAD's energies favour large dipoles more than r²SCAN's do, so it probably exaggerates differences between layers. The slab's free faces can set its gap. The melt's height is fixed by an assumed volume for each oxide, which the added thickness mostly repeats.", "note": "This is one small glass. Its step scatters from glass to glass by 0.6 to 1.2 V, depending on the layer, so only the mean of many is a prediction. A state's shares are as the DFT code divides it among the atoms, and another division would give other shares.", "zero_of_the_shifts": "The blank only adds HfO₂ to HfO₂, which should shift nothing, yet its vacuum step lies 0.41 ± 0.05 V from that of the stack with no layer, for an unknown cause. So the zero of these shifts is unsure by about that much, and those from the blank were mostly more negative than the measured ones. This layer's mean shift is negative from the blank and positive from the stack with no layer, so the calculation doesn't show which way it moves a threshold.", "threshold_shift_of_all_cells_V": {"mean": -0.323, "standard_error": 0.074, "cells": 127, "mean_from_the_stack_with_no_layer": 0.088}, "r2SCAN": {"vacuum_step_hafnia_less_silica_eV": -0.912, "slab_gap_eV": 3.511, "highest_filled_state_shares": {"Si": 0.01, "O": 0.96, "Hf": 0.01, "Ge": 0.03}, "lowest_empty_state_shares": {"Si": 0.07, "O": 0.6, "Hf": 0.05, "Ge": 0.28}, "threshold_shift_V": -0.932, "largest_force_left_eV_per_angstrom": 0.071, "dopants": {"Ge": {"effective_coordination_number": 4.2, "oxygen_bond_angstrom": 1.777, "share_of_its_oxygens_on_Si": 0.41, "share_of_its_oxygens_on_Hf": 0.41}}, "Si_O_Si_bridges": 39, "oxygens_on_one_Si": 18, "O_O_bonds": 0}, "structure_from_the_learned_potentials": {"cell_angstrom": [10.5, 10.5, 31.0], "elements": "Si O O O O Si O Si O O O O O O O O Si O O O O Si Si O Si Si Si Si O O O O O O O O O Si O O O Si Si O O O Si O Si Si Si Si O O Si O O O O O O O Si Si O O Si Si O Si O O Hf O O O Hf O O Hf O Hf Hf Hf O O O Hf Hf Hf O O O O O O O O O O O Hf O Hf Hf O O O Hf Hf O Hf O Hf O O O O O Hf Hf O O O O O Hf O O O O Hf Hf O Hf O O O O O O O Hf Hf Ge O O O Ge Ge O Ge O Ge O O Ge O Ge Ge O O Ge O O O O Ge Ge O O Ge O O O O O O O O", "tags": "111110011001101000000000011101110111111111001001100110110110101100000001212111111121211212121212122122221121111111212222212221112212211122221222111111111111111111111111111111111111", "positions_angstrom": [[0.974, 1.626, 14.652], [6.604, 4.953, 12.186], [2.732, 0.027, 17.933], [8.674, 9.114, 10.748], [4.111, 0.167, 10.587], [8.188, 0.898, 7.092], [1.486, 5.811, 5.444], [2.745, 0.271, 11.392], [9.389, 8.784, 13.331], [5.612, 6.841, 7.44], [10.018, 4.666, 8.703], [8.368, 6.727, 11.638], [0.452, 5.279, 12.654], [2.063, 1.444, 8.064], [7.598, 5.585, 14.582], [3.98, 1.221, 6.115], [5.26, 0.381, 6.686], [0.76, 6.857, 7.759], [5.217, 0.581, 8.286], [10.128, 4.132, 6.196], [8.543, 2.496, 7.419], [6.962, 6.324, 8.239], [1.515, 7.2, 6.353], [6.756, 0.891, 6.28], [4.861, 9.972, 9.394], [8.349, 8.316, 12.144], [9.406, 2.574, 10.664], [0.059, 3.749, 12.916], [9.312, 0.175, 6.118], [2.848, 4.463, 12.122], [8.366, 7.659, 16.534], [1.197, 8.452, 14.311], [3.102, 7.544, 6.566], [6.888, 8.762, 12.762], [3.937, 2.761, 14.05], [2.74, 1.802, 11.912], [6.244, 9.397, 9.983], [1.757, 5.625, 11.68], [1.541, 0.026, 10.339], [10.162, 1.664, 9.494], [6.725, 5.641, 9.696], [6.423, 4.75, 13.784], [1.259, 4.335, 6.157], [4.125, 8.691, 8.701], [1.485, 5.554, 10.093], [7.865, 5.227, 7.373], [2.407, 1.551, 6.433], [10.388, 10.026, 15.842], [7.053, 8.661, 17.046], [0.943, 5.465, 8.58], [9.067, 4.085, 7.452], [7.734, 9.163, 9.415], [8.367, 1.7, 11.614], [0.387, 9.993, 7.983], [10.495, 9.54, 14.298], [9.286, 3.26, 13.741], [1.448, 0.438, 5.737], [8.563, 4.038, 10.67], [0.593, 7.546, 16.873], [7.754, 7.709, 8.672], [0.221, 2.976, 11.525], [8.077, 10.421, 8.438], [7.628, 5.369, 11.028], [2.894, 3.052, 12.878], [0.643, 8.482, 5.8], [5.111, 9.277, 6.361], [0.287, 9.986, 6.36], [4.492, 8.036, 7.244], [2.027, 2.975, 5.7], [0.948, 0.635, 8.984], [1.867, 4.512, 7.66], [0.312, 0.564, 13.616], [8.473, 9.661, 24.018], [3.755, 6.17, 18.728], [4.592, 9.654, 25.504], [9.207, 2.634, 21.91], [9.891, 0.692, 21.39], [1.196, 4.032, 20.638], [6.643, 3.11, 13.916], [2.195, 5.878, 20.273], [5.976, 4.583, 19.264], [4.966, 8.194, 21.494], [0.638, 0.9, 25.115], [2.233, 9.727, 20.176], [7.358, 0.912, 23.735], [8.584, 6.078, 21.786], [9.22, 7.462, 19.409], [5.889, 0.907, 25.128], [7.52, 5.891, 19.358], [3.23, 6.146, 24.024], [3.316, 9.511, 21.89], [1.783, 9.648, 25.542], [6.11, 6.492, 20.94], [4.592, 6.149, 25.506], [1.027, 5.097, 18.183], [1.784, 6.145, 25.543], [8.46, 2.226, 17.572], [7.037, 6.161, 25.556], [1.787, 2.646, 25.542], [3.623, 4.317, 20.246], [4.642, 4.405, 23.54], [0.64, 7.898, 25.119], [4.638, 0.902, 23.543], [0.639, 4.398, 25.118], [2.457, 2.585, 19.943], [0.605, 9.321, 21.323], [4.595, 2.657, 25.497], [3.927, 7.497, 14.087], [9.809, 3.632, 17.808], [9.769, 7.861, 21.471], [8.026, 5.102, 17.501], [5.122, 1.199, 21.471], [6.423, 7.406, 18.118], [9.914, 4.47, 21.445], [9.885, 0.912, 23.531], [6.089, 2.916, 21.538], [9.889, 7.906, 23.535], [4.642, 7.897, 23.546], [9.842, 9.661, 25.489], [5.889, 4.408, 25.13], [8.475, 6.161, 24.024], [3.524, 6.288, 21.825], [7.36, 7.909, 23.738], [7.038, 2.659, 25.55], [7.035, 9.659, 25.548], [6.038, 1.265, 18.962], [5.155, 4.657, 21.415], [5.957, 9.847, 21.478], [2.111, 0.898, 23.727], [9.844, 6.156, 25.497], [0.625, 6.3, 21.494], [8.473, 2.662, 24.02], [3.228, 9.648, 24.025], [8.7, 9.561, 21.96], [0.929, 0.619, 17.257], [4.896, 1.354, 16.516], [9.887, 4.409, 23.534], [2.116, 7.896, 23.734], [7.36, 4.414, 23.74], [2.112, 4.397, 23.729], [1.293, 1.047, 20.656], [9.846, 2.657, 25.491], [5.891, 7.905, 25.133], [3.228, 2.649, 24.02], [6.539, 9.852, 14.093], [1.38, 3.027, 13.749], [2.344, 5.549, 15.466], [7.885, 9.89, 17.686], [4.139, 1.274, 14.984], [0.109, 8.074, 18.457], [2.182, 7.129, 11.942], [7.951, 2.132, 13.294], [0.257, 9.808, 18.623], [4.473, 4.542, 18.224], [5.0, 0.198, 13.904], [4.978, 5.273, 14.171], [4.064, 6.192, 15.427], [5.303, 9.457, 17.765], [2.574, 8.156, 13.308], [7.709, 0.948, 18.498], [4.93, 5.045, 16.618], [3.539, 3.042, 18.189], [8.41, 5.987, 16.052], [4.003, 8.464, 19.714], [10.046, 5.137, 15.998], [3.832, 0.839, 19.86], [0.266, 2.205, 15.954], [4.558, 7.776, 18.147], [4.551, 0.562, 18.105], [9.03, 4.445, 19.599], [3.429, 2.407, 21.874], [1.103, 5.889, 16.617], [0.729, 2.291, 18.449], [3.932, 7.613, 16.538], [2.743, 9.739, 12.592], [2.363, 0.959, 15.262], [7.796, 0.618, 14.138], [8.672, 0.851, 19.912], [1.555, 7.741, 19.457], [6.466, 8.925, 15.543]]}, "structure_after_r2SCAN": {"cell_angstrom": [10.5, 10.5, 31.0], "elements": "Si O O O O Si O Si O O O O O O O O Si O O O O Si Si O Si Si Si Si O O O O O O O O O Si O O O Si Si O O O Si O Si Si Si Si O O Si O O O O O O O Si Si O O Si Si O Si O O Hf O O O Hf O O Hf O Hf Hf Hf O O O Hf Hf Hf O O O O O O O O O O O Hf O Hf Hf O O O Hf Hf O Hf O Hf O O O O O Hf Hf O O O O O Hf O O O O Hf Hf O Hf O O O O O O O Hf Hf Ge O O O Ge Ge O Ge O Ge O O Ge O Ge Ge O O Ge O O O O Ge Ge O O Ge O O O O O O O O", "tags": "111110011001101000000000011101110111111111001001100110110110101100000001212111111121211212121212122122221121111111212222212221112212211122221222111111111111111111111111111111111111", "positions_angstrom": [[0.999, 1.357, 14.623], [6.68, 4.764, 12.114], [2.857, -0.43, 17.8], [8.696, 9.032, 10.724], [4.106, 0.181, 10.568], [8.188, 0.898, 7.092], [1.486, 5.811, 5.444], [2.744, 0.122, 11.386], [9.473, 8.534, 13.239], [5.612, 6.841, 7.44], [10.018, 4.666, 8.703], [8.45, 6.564, 11.531], [0.459, 5.065, 12.668], [2.063, 1.444, 8.064], [7.625, 5.25, 14.523], [3.98, 1.221, 6.115], [5.26, 0.381, 6.686], [0.76, 6.857, 7.759], [5.217, 0.581, 8.286], [10.128, 4.132, 6.196], [8.543, 2.496, 7.419], [6.962, 6.324, 8.239], [1.515, 7.2, 6.353], [6.756, 0.891, 6.28], [4.861, 9.972, 9.394], [8.405, 8.135, 12.066], [9.403, 2.453, 10.644], [0.067, 3.534, 12.954], [9.312, 0.175, 6.118], [2.842, 4.229, 12.13], [8.4, 7.268, 16.421], [1.298, 8.232, 14.249], [3.102, 7.544, 6.566], [6.942, 8.51, 12.697], [3.951, 2.525, 14.123], [2.71, 1.586, 12.043], [6.25, 9.405, 9.986], [1.764, 5.409, 11.687], [1.534, -0.02, 10.321], [10.164, 1.628, 9.436], [6.734, 5.583, 9.665], [6.458, 4.476, 13.687], [1.259, 4.335, 6.157], [4.125, 8.691, 8.701], [1.49, 5.43, 10.094], [7.865, 5.227, 7.373], [2.407, 1.551, 6.433], [10.412, 9.716, 15.759], [7.076, 8.254, 16.973], [0.943, 5.465, 8.58], [9.067, 4.085, 7.452], [7.736, 9.159, 9.415], [8.36, 1.536, 11.535], [0.387, 9.993, 7.983], [10.561, 9.272, 14.216], [9.296, 2.967, 13.738], [1.448, 0.438, 5.737], [8.571, 3.887, 10.559], [0.637, 7.105, 16.736], [7.754, 7.709, 8.672], [0.209, 2.8, 11.539], [8.077, 10.421, 8.438], [7.668, 5.225, 10.954], [2.911, 2.86, 12.957], [0.643, 8.482, 5.8], [5.111, 9.277, 6.361], [0.287, 9.986, 6.36], [4.492, 8.036, 7.244], [2.027, 2.975, 5.7], [0.948, 0.635, 8.984], [1.867, 4.512, 7.66], [0.372, 0.309, 13.558], [8.602, 9.089, 23.896], [3.908, 5.631, 18.654], [4.721, 9.082, 25.382], [9.356, 2.074, 21.794], [10.029, 0.136, 21.276], [1.322, 3.496, 20.489], [6.629, 2.834, 13.775], [2.319, 5.337, 20.155], [6.109, 4.04, 19.105], [5.092, 7.616, 21.384], [0.767, 0.327, 24.993], [2.364, 9.185, 20.068], [7.487, 0.34, 23.613], [8.707, 5.524, 21.648], [9.333, 6.947, 19.29], [6.019, 0.335, 25.007], [7.648, 5.349, 19.282], [3.359, 5.573, 23.902], [3.446, 8.96, 21.781], [1.912, 9.075, 25.421], [6.21, 5.906, 20.848], [4.721, 5.576, 25.384], [1.129, 4.609, 17.985], [1.914, 5.572, 25.421], [8.546, 1.76, 17.505], [7.166, 5.588, 25.435], [1.916, 2.074, 25.42], [3.733, 3.76, 20.1], [4.771, 3.832, 23.419], [0.769, 7.326, 24.998], [4.767, 0.33, 23.421], [0.768, 3.825, 24.997], [2.576, 2.042, 19.8], [0.736, 8.76, 21.191], [4.724, 2.084, 25.376], [4.031, 7.277, 14.073], [9.921, 3.148, 17.637], [9.895, 7.307, 21.353], [8.201, 4.658, 17.392], [5.255, 0.62, 21.355], [6.508, 6.896, 18.006], [10.044, 3.91, 21.314], [10.014, 0.339, 23.409], [6.228, 2.335, 21.419], [10.019, 7.334, 23.414], [4.772, 7.325, 23.424], [9.972, 9.089, 25.367], [6.018, 3.835, 25.009], [8.604, 5.588, 23.902], [3.636, 5.713, 21.709], [7.489, 7.337, 23.616], [7.167, 2.086, 25.429], [7.164, 9.086, 25.426], [6.144, 0.76, 18.895], [5.246, 4.047, 21.293], [6.084, 9.264, 21.353], [2.24, 0.325, 23.605], [9.973, 5.583, 25.375], [0.749, 5.748, 21.367], [8.602, 2.089, 23.898], [3.357, 9.076, 23.904], [8.837, 9.004, 21.836], [1.038, 0.168, 17.182], [5.034, 0.853, 16.411], [10.016, 3.837, 23.413], [2.245, 7.324, 23.612], [7.489, 3.842, 23.618], [2.241, 3.824, 23.607], [1.435, 0.5, 20.545], [9.975, 2.085, 25.369], [6.02, 7.332, 25.011], [3.357, 2.077, 23.899], [6.563, 9.571, 14.043], [1.379, 2.812, 13.792], [2.403, 5.2, 15.261], [7.988, 9.424, 17.622], [4.178, 0.967, 14.935], [0.213, 7.585, 18.348], [2.257, 6.885, 11.948], [7.964, 1.863, 13.231], [0.407, 9.314, 18.518], [4.606, 4.025, 18.07], [5.026, -0.076, 13.804], [4.996, 4.991, 14.021], [4.109, 5.84, 15.321], [5.428, 8.946, 17.685], [2.692, 7.931, 13.273], [7.816, 0.472, 18.426], [4.968, 4.606, 16.459], [3.677, 2.512, 18.042], [8.507, 5.607, 15.962], [4.115, 7.928, 19.618], [10.129, 4.757, 15.783], [3.954, 0.288, 19.757], [0.281, 1.881, 15.938], [4.672, 7.232, 18.072], [4.672, 0.069, 18.001], [9.146, 3.916, 19.489], [3.587, 1.885, 21.751], [1.174, 5.464, 16.45], [0.85, 1.808, 18.37], [3.9, 7.155, 16.523], [2.811, 9.474, 12.464], [2.394, 0.679, 15.225], [7.82, 0.345, 14.064], [8.819, 0.339, 19.803], [1.674, 7.197, 19.304], [6.53, 8.597, 15.455]]}, "run_times": ["melt and quench of 2 cells with the learned potential PET-MAD, 64 runs (180 atoms): 3,212 to 9,440 s each on 4 vCPUs (AMD EPYC, Intel Xeon).", "r²SCAN relaxation, 128 runs (180 atoms): 86 to 940 s each on 16 vCPUs (AMD EPYC, Intel Xeon).", "HSE06 single point, 4 runs (180 atoms): 495 to 1,134 s each on 16 vCPUs (AMD EPYC)."]}